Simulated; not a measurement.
{"formula": "Na5Al(PO4)2F2", "space_group": "P-3", "property": "elastic stiffness", "method": {"name": "r²SCAN, from the stresses under strains of about 1% with the atoms relaxed, at 0 K", "program": "dft", "known_error": "In our tests of r²SCAN on semiconductors and insulators without moments, the bulk modulus was typically 6% from the measured one (167 crystals), and the shear modulus 4%, mostly too high (57)."}, "notes": ["The constants are the independent ones, in Voigt's notation, with x along a and y in the plane of a and b.", "The first three moduli are a polycrystal's, as Hill's means of Reuss's and Voigt's bounds, and they give the sound speeds and the Debye temperature. The hydrostatic bulk modulus is a single crystal's, in the limit of zero pressure. The minimum conductivity is Cahill's estimate of what vibrations alone would carry in the same solid fully disordered, at high temperature, and isn't the crystal's.", "An elastically stable crystal can still have unstable vibrations.", "The remaining notes are on the crystal's structure and ground state.", "The gap in r²SCAN is typically 20 to 30% too narrow, by our tests."], "structure": {"cell": {"a": 10.439, "c": 6.58}, "sites": [["Na", "1a", 0, 0, 0], ["Na", "1b", 0, 0, 0.5], ["Na", "2d", "1/3", "2/3", 0.0862], ["Na", "2d", "1/3", "2/3", 0.5249], ["Na", "3e", 0.5, 0, 0], ["Na", "6g", 0.1452, 0.3152, 0.2666], ["Al", "3f", 0.5, 0, 0.5], ["P", "6g", 0.1843, 0.3705, 0.75], ["O", "6g", 0.0787, 0.6498, 0.7018], ["O", "6g", 0.0975, 0.201, 0.7436], ["O", "6g", 0.1277, 0.4316, 0.5782], ["O", "6g", 0.1746, 0.4316, 0.9562], ["F", "6g", 0.1376, 0.6176, 0.3105]], "relaxed_in": "r²SCAN", "starting_structure": "a calculated one from the Materials Project"}, "values": {"bulk_modulus_GPa": 75.3, "shear_modulus_GPa": 45.3, "young_modulus_GPa": 113, "poisson_ratio": 0.25, "elastically_stable": true, "elastic_constants_GPa": {"C11": 145, "C12": 47.0, "C13": 43.3, "C33": 123, "C44": 42.9, "C14": 1.3, "C15": -4.3}, "density_g_per_cm3": 2.97, "hydrostatic_bulk_modulus_GPa": 75.0, "bulk_modulus_bounds_GPa": [75.0, 75.6], "shear_modulus_bounds_GPa": [45.0, 45.6], "universal_anisotropy_index": 0.07, "bulk_over_shear_modulus": 1.66, "young_moduli_along_x_y_z_GPa": [121, 121, 103], "linear_compressibilities_along_x_y_z_per_TPa": [4.0, 4.0, 5.32], "longitudinal_sound_speed_km_per_s": 6.76, "transverse_sound_speed_km_per_s": 3.91, "mean_sound_speed_km_per_s": 4.34, "debye_temperature_K": 572, "minimum_lattice_thermal_conductivity_W_per_m_K": 1.6}, "ground_state": {"method": "r²SCAN", "program": "dft", "energy_above_hull_meV_per_atom": 0, "magnetic_order": "none"}, "run_times": {"this_property": ["r²SCAN relaxation in a fixed cell for the elastic constants, 5 runs (54 atoms, 36 k-points): from 28 s to 2.2 min (both of those: 5 steps) on 16 vCPUs, summing to 5.1 min."]}}